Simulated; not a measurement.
{"formula": "Sr3CrTa2O9", "space_group": "P-3m1", "property": "Bader charges", "method": {"name": "r²SCAN+U (U = 1 eV on Cr), with Bader's analysis of the density", "program": "our DFT code", "known_error": "In our tests on over 100 crystals, our DFT code's and VASP's mean charges of an element differed by 0.01 e in the median, and by about 0.3 e at most, in perchlorates, where our DFT code's match a calculation with all the electrons."}, "notes": ["A Bader charge is not an oxidation state: in a salt it's usually smaller, and in an alloy it also counts how the atoms share the space.", "Our own script averages the atoms' charges, and gives any maximum of the density on a bond between two like atoms of a non-metal or metalloid to those atoms.", "Electrons between the atoms, as in an electride, count as an atom's unless the density has a maximum there.", "The values leave out spin–orbit coupling.", "The remaining notes are on the crystal's structure and ground state.", "r²SCAN+U can choose the wrong magnetic order, or give one to a crystal that really has none."], "caution": "The crystal's structure or ground state is in some doubt; see the notes after the results.", "structure": {"cell": {"a": 5.618, "c": 6.896}, "sites": [["Sr", "1a", 0, 0, 0], ["Sr", "2d", "1/3", "2/3", 0.3406], ["Cr", "1b", 0, 0, 0.5], ["Ta", "2d", "1/3", "2/3", 0.8246], ["O", "3e", 0.5, 0, 0], ["O", "6i", 0.1659, 0.8341, 0.6661]], "relaxed_in": "r²SCAN+U (U = 1 eV on Cr)", "starting_structure": "a calculated one from the Alexandria database"}, "values": {"mean_charges_e": {"Sr": 1.63, "Cr": 1.85, "Ta": 2.81, "O": -1.37}, "mean_basin_volumes_Å3": {"Sr": 16.0, "Cr": 7.5, "Ta": 9.1, "O": 12.7}}, "ground_state": {"method": "r²SCAN+U", "program": "our DFT code", "energy_above_hull_meV_per_atom": 46, "magnetic_order": "ferromagnetic"}, "notes_on_the_results": {"notes": ["The remaining notes are on the crystal's structure and ground state.", "The lowest calculated mixture of competing phases rests on the fitted energy of Cr, with which that metal's compounds are usually off by 0.1 eV for each of its atoms, and seldom by over 0.3. Alloys and other metal-rich compounds of Cr are left out in r²SCAN+U, and one of them might lower the mixture.", "The Cr ions lie on a symmetry axis and, by a rough count from the net moment, may have their d level partly filled. Uniform strains that split it led to no clearly lower state, but no run started from a Jahn–Teller distortion that alternates from ion to ion. So r²SCAN+U could have missed a gap that needs such a distortion, or an order of the orbitals or charges.", "The ground state's Fermi level lies about 0.9 eV above a gap of about 1.9 eV, with 1 electron between them for every 15 atoms.", "The crystal comes out as a metal with its U, which suits insulators: a U favours moments, and an order of charges or orbitals that would open a gap can be missed."]}, "run_times": {"this_property": ["Our DFT code, r²SCAN+U single point with Bader charges (15 atoms, 525 k-points, spin-polarised): 20 s on 16 vCPUs (AMD EPYC)."]}}